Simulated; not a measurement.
{"formula": "HfPdSn", "space_group": "F-43m", "property": "relaxed structure and ground state", "method": {"name": "r²SCAN+D3", "program": "dft", "in_general": "The crystal is relaxed with density functional theory in a plane-wave PAW code, using r²SCAN+D3, with spin. That is r²SCAN, a meta-GGA functional, with the D3(BJ) correction for dispersion forces. DFT starts from a learned potential's guess (PET-MAD or PET-OMat) where that lies near the starting structure, and from the starting structure too where the guess goes far. A few collinear magnetic orders are tried wherever a moment survives, and the relaxation keeps the starting symmetry unless such an order lowers it. All this is at 0 K, for perfectly ordered crystals, without zero-point energy, spin–orbit coupling or a Hubbard U. D3 adds an attraction between pairs of atoms, whose strength goes by their elements and their numbers of neighbours. It is used with Becke–Johnson damping and without its three-body term. D4 has one, but its pair terms differ too, since they depend on charges and have other fitted numbers. In the binding between layers, chains or molecules, that difference outweighed the triples in about half of 38 crystals that we compared. For some elements the pairs' strength can change abruptly with the number of neighbours, which put steps of up to 75 meV per atom in the energies of their measured crystals as we scaled the cells. Such steps turned up with Cr, Mn, Fe, Co, Ni, Ge, Mo, Tc, Ru, Pd, In, Sn, W, Re, Tl and Pb, though seldom with some of them."}, "notes": ["The dispersion term of r²SCAN+D3 can change abruptly with an atom's number of neighbours. As we scaled measured crystals' cells, this put steps of up to 2 meV per atom in the energies of some with Pd, and of up to 6 meV per atom in the energies of some with Sn. We didn't check this crystal or its elements' references for such a step. One could make its cell and energy wrong."], "structure": {"cell": {"a": 6.296}, "sites": [["Hf", "4a", 0, 0, 0], ["Pd", "4c", 0.25, 0.25, 0.25], ["Sn", "4b", 0.5, 0.5, 0.5]], "relaxed_in": "r²SCAN+D3", "starting_structure": "a measured one from the Crystallography Open Database", "before_relaxation": {"space_group": "F-43m", "cell": {"a": 6.299}, "sites": [["Hf", "4a", 0, 0, 0], ["Pd", "4c", 0.25, 0.25, 0.25], ["Sn", "4b", 0.5, 0.5, 0.5]]}}, "values": {"volume_Å3_per_atom": 20.8, "density_g_per_cm3": 10.74, "formation_energy_eV_per_atom": -0.781, "band_gap_eV": 0.49, "least_direct_gap_eV": 1.56, "magnetic_order": "none"}, "measured": ["Measured at an unlisted temperature: a = 6.299 Å (Marazza et al., Journal of the Less-Common Metals 39, 341, 1975; COD 1527754). The relaxed volume is 0.1% smaller."], "notes_on_the_results": {"notes": ["Relaxed HfPdSn: space group F-43m, 3 atoms in the primitive cell, 20.80 Å³ per atom, 10.74 g/cm³", "Neighbours: Hf has 4 Pd at 2.73 Å and 6 Sn at 3.15 Å. Pd has 4 Hf at 2.73 Å and 4 Sn at 2.73 Å. Sn has 4 Pd at 2.73 Å and 6 Hf at 3.15 Å.", "Formation energy: −0.781 eV per atom, from hcp Hf (space group P6_3/mmc), fcc Pd (space group Fm-3m, ferromagnetic in r²SCAN+D3, unlike the real metal; the moments lower it by about 10 meV per atom) and grey Sn (space group Fd-3m).", "Magnetism: no moments survive from a start with parallel spins.", "Band gap (r²SCAN+D3): 0.49 eV, indirect, from Γ to X. The least direct gap is 1.56 eV, at X."]}, "run_times": {"this_calculation": ["r²SCAN+D3 single point, 3 runs (3 atoms): from 3 s (5×5×5 k-mesh, spin-polarised) to 3 s (9×9×9 k-mesh) on 4 vCPUs (AMD EPYC), summing to 9 s.", "r²SCAN+D3 relaxation (3 atoms, 7×7×7 k-mesh, 4 steps): 3 s on 4 vCPUs (AMD EPYC).", "r²SCAN+D3 single point with band energies, 2 runs (3 atoms, 7×7×7 k-mesh): 2 s (bands at 5 k-points) and 4 s (bands at 73 k-points) on 4 vCPUs (AMD EPYC).", "s-dftd3, D3 dispersion energies at several volumes (3 atoms): 1 s on 4 vCPUs (AMD EPYC).", "Together these used 76 vCPU-seconds."]}}